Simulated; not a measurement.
{"formula": "TlVHCl6", "space_group": "P1", "property": "effective masses", "method": {"name": "r²SCAN+U+rVV10 without spin–orbit coupling or phonons, as the bare bands' conductivity masses, averaged over each edge's carriers at 300 K", "program": "The DFT code and BoltzTraP2 26.3.1"}, "notes": ["A carrier's mass is the harmonic mean over directions.", "The distance to the next band is the least at one k-point, among the states within 0.1 eV of the edge.", "A density-of-states mass is that of one band with both spins which would hold as many carriers.", "The moments are held in their order, which a real crystal may have lost at 300 K. Another order, even of nearly the same energy, can halve or double a heavy mass.", "These masses can depend strongly on the U, and with the same U two codes differed by a quarter in one of our tests. Real carriers in such a crystal may hop as small polarons, which are left out.", "Coordinates of k are in the reciprocal axes of the conventional cell.", "The remaining notes are on the crystal's structure and ground state.", "In our tests on five chlorides and bromides, the gap in r²SCAN with a U was up to 1.5 eV too narrow.", "r²SCAN+U+rVV10 can choose the wrong magnetic order, or give one to a crystal that really has none.", "A U can give moments to a compound with one d electron that really has none, as it does the metal SrVO₃, and VO₂, whose ions really pair."], "caution": "Some of these results are doubtful; see the notes after them.", "values": {"electron_mass_mₑ": 10, "electron_masses_by_direction_mₑ": {"at 16° from [110]": 5.8, "at 14° from [01−1]": 14, "at 5° from [1−1−1]": 18}, "electron_density_of_states_mass_mₑ": 7.3, "effective_density_of_conduction_states_at_300_K_per_cm3": 4.9e+20, "conduction_bottom_at": "Γ", "distance_to_the_next_conduction_band_of_its_spin_eV": 0.44, "distance_to_the_conduction_bottom_of_the_other_spin_eV": 0.77, "hole_mass_mₑ": 3.2, "hole_masses_by_direction_mₑ": {"at 8° from [1−10]": 1.9, "at 11° from [10−1]": 2.7, "at 14° from [111]": 17}, "hole_density_of_states_mass_mₑ": 2.5, "effective_density_of_valence_states_at_300_K_per_cm3": 1e+20, "valence_top_at": "zone-boundary point k = (0.5, 0, 0)", "distance_to_the_next_valence_band_of_its_spin_eV": 0.65, "distance_to_the_valence_top_of_the_other_spin_eV": 0.56}, "structure": {"cell": {"a": 6.255, "b": 6.207, "c": 6.623, "alpha": 90.38, "beta": 77.26, "gamma": 66.63}, "sites": [["Tl", "1a", 0, 0, 0], ["V", "1a", 0.7654, 0.62, 0.6338], ["H", "1a", 0.2572, 0.3192, 0.2843], ["Cl", "1a", 0.0642, 0.46, 0.7872], ["Cl", "1a", 0.0442, 0.6789, 0.3581], ["Cl", "1a", 0.3619, 0.0865, 0.2509], ["Cl", "1a", 0.5156, 0.5583, 0.9131], ["Cl", "1a", 0.6707, 0.4348, 0.4137], ["Cl", "1a", 0.5884, 0.9996, 0.7139]], "relaxed_in": "r²SCAN+U+rVV10 (U = 1 eV on V)", "starting_structure": "a calculated one from the Alexandria database"}, "ground_state": {"method": "r²SCAN+U+rVV10", "program": "dft", "energy_above_hull_meV_per_atom": 66, "magnetic_order": "ferromagnetic", "kind_of_order_is_decided_in_this_method": false}, "notes_on_the_results": {"notes": ["The gap of these bands, 1.09 eV, is well under HSE06's, 2.34, but HSE06 can overstate the gaps of such compounds, so either may be the nearer.", "The remaining notes are on the crystal's structure and ground state.", "The crystal's relaxation moved far from the starting structure.", "The crystal's strongest bonds, judged by their lengths, formed layers before its relaxation, and now form a three-dimensional network.", "The magnetic order is undecided, since the lowest states are too close to rank with confidence.", "The gap depends on the order: in r²SCAN+U+rVV10 and on the same k-points, another state, with opposed spins and no net moment, has a gap that is 0.15 eV wider."], "on_the_method": {"known_error": "We have no test on magnets or on bands as narrow as its electrons' and holes', whose masses depend strongly on the functional and the U, and whose real carriers often hop as small polarons."}}, "run_times": {"this_property": ["r²SCAN+U+rVV10 single point with band energies, 6 runs (9 atoms, 192 k-points, spin-polarised): from 15 s (bands at 7 k-points) to 52 s (bands at 320 k-points) on 16 vCPUs, summing to 2.9 min.", "BoltzTraP2, band interpolation and Boltzmann transport (9 atoms, 2 bands, 386 irreducible k-points): 6 s on 4 vCPUs (Intel Xeon).", "Together these used 46 vCPU-minutes."]}}